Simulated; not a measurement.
{"formula": "FeAsO4", "space_group": "Imma", "property": "magnetic ordering temperature, exchange couplings and magnons", "method": {"name": "r²SCAN+U (U = 2.5 eV on Fe) fit to collinear orders' energies, with a classical Monte Carlo", "program": "The DFT code and UppASD 6.0.2", "known_error": "On oxides and fluorides with a U it was mostly too low, and came within a quarter of the measured ordering temperature for 7 of 9 in our first test but only 1 of 11 in a second, where it gave 0.1 to 2 times the measured one, and it was far too high for a ferromagnetic iodide."}, "notes": ["These values belong to the calculated collinear order, which may well not be the real one, and another order would have others.", "The couplings are from the energies of collinear orders, with the relaxed crystal held. 22 runs were made, in cells of up to 72 atoms. The k-meshes have 12 to 24 points.", "The model leaves out anisotropy, which can hold a collinear order against a small gain.", "The Curie–Weiss temperature is much rougher than an ordering temperature, and can have the wrong sign where couplings compete.", "A coupling's neighbours are the number of such pairs that an atom of its first site has, on average.", "With the same couplings, quantum spins S would have mean-field and Curie–Weiss temperatures (S + 1)/S times as large as these classical ones.", "With a U the couplings and magnons may still be too strong. Classical spins order too low, which can hide that in the temperature.", "An element's sites are numbered as they come in the structure.", "The remaining notes are on the crystal's structure and ground state.", "A real form can lie above another if it is made at high pressure or temperature. DFT can also misrank two forms, as r²SCAN puts rutile above anatase, and hcp Co above bcc.", "In our tests on oxides, the gap in r²SCAN with a U missed measured ones by 0.5 eV on average, and was about as often too wide as too narrow.", "r²SCAN+U can choose the wrong magnetic order, or give one to a crystal that really has none."], "caution": "Some of these results are doubtful; see the notes after them.", "values": {"neel_temperature_K": null, "mean_field_temperature_K": null, "curie_weiss_temperature_K": -231, "model_keeps_the_order": false, "magnon_bandwidth_meV": null, "mean_spins_with_what_they_induce_μB": {"Fe1": 5.0, "Fe2": 5.0}, "chief_couplings": [{"pair": "Fe2–Fe2", "distance_Å": 3.09, "neighbours": 1, "spins": "opposed", "J_meV": -2.9}, {"pair": "Fe2–Fe2", "distance_Å": 4.93, "neighbours": 2, "spins": "parallel", "J_meV": -2.5}, {"pair": "Fe2–Fe2", "distance_Å": 5.41, "neighbours": 2, "spins": "parallel", "J_meV": -1.0}, {"pair": "Fe2–Fe2", "distance_Å": 6.23, "neighbours": 2, "spins": "opposed", "J_meV": -0.38}, {"pair": "Fe2–Fe2", "distance_Å": 6.55, "neighbours": 2, "spins": "parallel", "J_meV": -4.1}, {"pair": "Fe2–Fe2", "distance_Å": 7.32, "neighbours": 2, "spins": "parallel", "J_meV": -0.18}, {"pair": "Fe1–Fe2", "distance_Å": 3.66, "neighbours": 4, "spins": "opposed", "J_meV": -14.2}, {"pair": "Fe1–Fe2", "distance_Å": 5.86, "neighbours": 4, "spins": "parallel", "J_meV": -0.42}, {"pair": "Fe1–Fe2", "distance_Å": 5.91, "neighbours": 4, "spins": "opposed", "J_meV": -0.6}, {"pair": "Fe1–Fe1", "distance_Å": 6.33, "neighbours": 4, "spins": "parallel", "J_meV": -2.0}, {"pair": "Fe1–Fe1", "distance_Å": 6.77, "neighbours": 2, "spins": "opposed", "J_meV": -5.1}]}, "structure": {"cell": {"a": 10.82, "b": 13.55, "c": 6.554}, "sites": [["Fe", "4a", 0, 0, 0], ["Fe", "8g", 0.25, 0.136, 0.25], ["As", "4e", 0, 0.25, 0.0692], ["As", "8g", 0.25, 0.5731, 0.25], ["O", "8h", 0, 0.1447, 0.9373], ["O", "8i", 0.1275, 0.25, 0.2245], ["O", "16j", 0.1361, 0.0156, 0.2093], ["O", "16j", 0.2185, 0.1395, 0.5449]], "relaxed_in": "r²SCAN+U (U = 2.5 eV on Fe)", "starting_structure": "a measured one from the Crystallography Open Database"}, "ground_state": {"method": "r²SCAN+U", "program": "dft", "energy_above_hull_meV_per_atom": 13, "magnetic_order": "antiferromagnetic"}, "notes_on_the_results": {"notes": ["They are fitted to E = −Σ J e·e over pairs of unit vectors, so a positive J favours parallel spins. There are 15 couplings, out to 7.5 Å, which take in those of longer bonds. Of the couplings, 4 are too small to tell from none, and taken as none. The fit misses the energies by 0.10 meV per spin, where those energies span 45 meV per spin.", "All of one atom's couplings add up to: Fe1 +59.5, Fe2 +16.8 meV. In such a sum each counts as positive where it favours this order. In the model, parallel spins lie 45 meV per spin above this order, with the structure held.", "Cooled in UppASD, the model ends in a spiral or canted state, 2.5 meV per spin below this order. That gain is 14.0% of the cooled state's energy. In that state the Fe1–Fe2 pairs at 3.66 Å that are opposed in this order have a mean cosine of −0.83, and the Fe2–Fe2 pairs at 6.55 Å that are parallel in this order have a mean cosine of −0.71.", "In a classical Monte Carlo (UppASD) the cooled state orders at 59 K, against 148 K in mean field. Since that state isn't the collinear order that was calculated, neither of its temperatures is given as a value.", "The remaining notes are on the crystal's structure and ground state.", "The crystal lies 13 meV per atom above another structure of this formula, one from our own calculations in space group Pbcn."]}, "run_times": {"this_property": ["r²SCAN+U single point, 22 runs (spin-polarised): from 12 s (36 atoms, 24 k-points) to 84 s (72 atoms, 12 k-points) on 16 vCPUs, summing to 12 min.", "UppASD, classical Heisenberg Monte Carlo temperature scan with the model's ground state (12 spins and 104 couplings per cell, supercells of some thousands of spins): 46 s on 16 vCPUs (AMD EPYC).", "Together these used 3.4 vCPU-hours."]}}